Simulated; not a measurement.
{"formula": "Sr6CdZr(BO3)6", "space_group": "R-3", "property": "refractive index and optical absorption", "method": {"name": "r²SCAN by independent particles, moved to HSE06's gap, without excitons, local fields, phonons or spin–orbit coupling", "program": "dft", "known_error": "In our tests on 54 crystals with direct gaps over 1.2 eV, it missed the refractive index measured below the gap by 3% on average, while Abbe numbers were about a quarter too high, and absorption near the edge was often only half the measured."}, "notes": ["The remaining notes are on the crystal's structure and ground state.", "The gap in r²SCAN is typically 20 to 30% too narrow, by our tests."], "structure": {"cell": {"a": 12.232, "c": 9.343}, "sites": [["Sr", "18f", 0.0346, 0.4669, 0.3131], ["Cd", "3a", 0, 0, 0], ["Zr", "3b", 0, 0, 0.5], ["B", "18f", 0.0602, 0.1954, 0.2358], ["O", "18f", 0.0087, 0.265, 0.188], ["O", "18f", 0.0315, 0.8667, 0.1527], ["O", "18f", 0.0456, 0.1605, 0.381]], "relaxed_in": "r²SCAN", "starting_structure": "a calculated one from the Materials Cloud three-dimensional crystals database, as copied in the data set Massive Atomic Diversity"}, "values": {"refractive_index_at_long_wavelengths": 1.74, "electronic_permittivity": 3.03, "refractive_index_at_589_nm": 1.76, "refractive_index_at_589_nm_by_polarisation": {"across c": 1.75, "along c": 1.77}, "birefringence_at_long_wavelengths": 0.018, "birefringence_at_589_nm": 0.02, "abbe_number": 56, "onset_of_direct_absorption_at_1_per_μm_eV": 6.11, "onset_above_band_gap_eV": 0.19, "onset_of_direct_absorption_at_10_per_μm_eV": 6.21, "direct_absorption_at_589_nm_per_μm": 0, "efficiency_of_an_ideal_solar_cell_0.5_μm_thick_by_direct_absorption_percent": 0.0}, "ground_state": {"method": "r²SCAN", "program": "dft", "energy_above_hull_meV_per_atom": 0, "magnetic_order": "none"}, "notes_on_the_results": {"notes": ["Every transition is moved up by 1.16 eV, which makes the least direct gap 5.99 eV, as in HSE06. The band gap in HSE06 is 5.92 eV, and without phonons nothing is absorbed between the two.", "The transition across r²SCAN's least direct gap, at Γ, is forbidden or nearly so: its Kane energy 2|p|²/m is under 0.01 eV. The first transition at that point whose mean Kane energy is 1 eV or more lies 1.15 eV higher.", "The polarisations' onsets lie close together: their spread, from where one reaches 1 per μm to where all do, is 0.03 eV.", "Up to 13 eV, the mean ε₂, smoothed, has peaks of 0.86 at 6.3 eV, 2.0 at 7.6 eV and 4.0 at 10.2 eV.", "The onsets share the error of HSE06's gap. In our tests on crystals other than halides to which it gave 4 to 6 eV, HSE06 missed 14 measured band gaps by 0.4 eV on average, nearly always too narrow, and 28 edges of absorption by as much, either way."]}, "run_times": {"this_property": ["HSE06 single point with band energies (32 atoms, 3×3×3 k-mesh, bands at 3 k-points): 41 s on 16 vCPUs (AMD EPYC).", "r²SCAN single point with independent-particle optics (32 atoms, 54 k-points, 125 empty bands): 18 min on 4 vCPUs (AMD EPYC).", "r²SCAN single point with independent-particle optics (32 atoms, 54 k-points, 1 k-point for the optics, 93 empty bands): 14 s on 16 vCPUs (AMD EPYC).", "Together these used 85 vCPU-minutes."]}}